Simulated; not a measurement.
{"formula": "Rb3Mg2H7", "space_group": "I4/mmm", "property": "relaxed structure and formation energy", "method": {"name": "r²SCAN", "program": "dft", "known_error": "On compounds other than oxides and halides in our tests, it missed measured formation enthalpies by 0.06 eV per atom and volumes by 1.6% on average. Its competing phases and elements may have used any of our builds. Put on one zero, their energies agreed within 0.13 meV per atom in nine of ten, but about one magnetic run in fifty ended in another state."}, "notes": ["A learned potential took the relaxation's first steps, and DFT finished it. No distortion of lower symmetry was looked for, except any that an order of spins or orbitals brings, so the crystal may be unstable against one.", "The hull is built from a list of measured and predicted phases of these elements, in the same method. Most of those were relaxed by a learned potential and then loosely by DFT, which in a few left the potential's cell as it was.", "The formation energy leaves out zero-point energy, which matters with so much hydrogen.", "A label such as Rb1 counts that element's sites, in the structure's order.", "The formation energy is relative to bcc Rb, hcp Mg and H₂ molecules.", "Our list of phases has no other structure of this formula, so none was compared.", "The gap in r²SCAN is typically 20 to 30% too narrow, by our tests."], "values": {"formation_energy_eV_per_atom": -0.328, "energy_above_hull_meV_per_atom": 4, "cohesive_energy_eV_per_atom": 2.16, "band_gap_eV": 3.85, "gap_is_direct": false, "least_direct_gap_eV": 4.19, "density_g_per_cm3": 2.73, "volume_Å3_per_atom": 15.83, "magnetic_order": "none", "dimensions_of_bonding": 3, "is_polar": false, "nearest_neighbours_Å": {"Mg–H": 1.98, "Rb–H": 2.9}, "neighbours": {"Rb1": "12 H (8 at 2.91 and 4 at 2.92 Å) [RbH₁₂ cuboctahedron]", "Rb2": "9 H (4 at 2.90, 4 at 2.92 and 1 at 3.05 Å)", "Mg": "6 H (1 at 1.98, 1 at 2.05 and 4 at 2.06 Å) [MgH₆ octahedron]", "H1": "2 Mg at 2.05 Å (180° apart) and 4 Rb at 2.92 Å", "H2": "1 Mg at 1.98 Å and 5 Rb (4 at 2.92 and 1 at 3.05 Å)", "H3": "2 Mg at 2.06 Å (180° apart) and 4 Rb (2 at 2.90 and 2 at 2.91 Å)"}, "shortest_distances_of_other_pairs_Å": {"Rb–Mg": 3.56}, "lowest_mixture_of_other_formulas": [{"formula": "Rb4Mg3H10", "space_group": "Cmce", "share_of_atoms": 0.708, "formation_energy_eV_per_atom": -0.334, "structure_is_from": "the Materials Project"}, {"formula": "Rb2MgH4", "space_group": "I4/mmm", "share_of_atoms": 0.292, "formation_energy_eV_per_atom": -0.327, "structure_is_by_analogy": true}], "energy_above_that_mixture_meV_per_atom": 4}, "structure": {"cell": {"a": 4.126, "c": 22.327}, "sites": [["Rb", "2a", 0, 0, 0], ["Rb", "4e", 0, 0, 0.183], ["Mg", "4e", 0, 0, 0.4082], ["H", "2b", 0, 0, 0.5], ["H", "4e", 0, 0, 0.3195], ["H", "8g", 0, 0.5, 0.0917]], "relaxed_in": "r²SCAN", "before_relaxation": {"source": "a calculated one, made by putting other elements into a structure from the Materials Project or the Crystallography Open Database and relaxing it with the learned potential PET-OMat", "space_group": "I4/mmm", "cell": {"a": 4.157, "c": 22.42}, "sites": [["Rb", "2a", 0, 0, 0], ["Rb", "4e", 0, 0, 0.1818], ["Mg", "4e", 0, 0, 0.4086], ["H", "2b", 0, 0, 0.5], ["H", "4e", 0, 0, 0.32], ["H", "8g", 0, 0.5, 0.0914]]}}, "notes_on_the_results": {"notes": ["Through its 6 H, Mg shares corners with 5 Mg (Mg–H–Mg 180°). That count leaves out Rb.", "The relaxed crystal is itself among the listed phases, one from Alexandria.", "No moments survive from a start with parallel spins.", "The band gap is indirect, from the zone-boundary point k = (0, 0, 1) to the zone-boundary point k = (0.5, 0.5, 0.5). The least direct gap lies at the zone-boundary point k = (0.5, 0, 0.5). Here k is in the reciprocal axes of the conventional cell."]}, "run_times": {"relaxation_and_ground_state": ["r²SCAN single point, 2 runs (12 atoms): 8 s (49 k-points, spin-polarised) and 10 s (243 k-points) on 4 vCPUs (Intel Xeon).", "r²SCAN relaxation (12 atoms, 49 k-points, 4 steps): 9 s on 4 vCPUs (Intel Xeon Platinum 8259CL).", "r²SCAN single point with band energies, 2 runs (12 atoms, 49 k-points): 7 s (bands at 18 k-points) and 9 s (bands at 53 k-points) on 4 vCPUs (Intel Xeon).", "r²SCAN single point with band energies (12 atoms, 49 k-points, bands at 30 k-points): 2 s on one H100 GPU.", "Together these used 2.9 vCPU-minutes and 2 s of an H100."]}}